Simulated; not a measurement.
{"formula": "CaCl2", "space_group": "P4_2/mnm", "property": "surface energy and band edges", "of": {"face": "(1 0 1)", "termination": "Cl, with Ca at 1.05 Å beneath it as cut"}, "method": {"name": "r²SCAN+rVV10 on a slab, with HSE06 for the band edges that are marked so", "program": "dft", "known_error": "In our tests on ten faces, ionisation energies were on average 0.4 eV off in HSE06 and 0.8 in r²SCAN, and up to 1.1 and 1.7 too low (MgO), and seven faces' affinities 0.3 and 0.4 eV off on average, and up to 0.9 and 1.2; the surface energy is untested."}, "notes": ["The band edges are the crystal's own, and leave out the face's states in the gap.", "The cut breaks 8.3 Ca–Cl (2.73 Å) bonds per nm², for the two new faces together.", "The slab is bare and stoichiometric. A learned potential (PET-OMat) chose its cut and starting positions, from which r²SCAN+rVV10 relaxed it, with its middle held. A reconstruction may have been missed.", "The remaining notes are on the crystal's structure and ground state.", "A measured crystal that otherwise matches it is reported with a distortion to a lower symmetry, which the calculated one lacks.", "A real form can lie above another if it is made at high pressure or temperature. DFT can also misrank two forms, as r²SCAN puts rutile above anatase, and hcp Co above bcc.", "The gap of a halide in r²SCAN+rVV10 is typically 25 to 35% too narrow, by our tests."], "caution": "The crystal's structure or ground state is in some doubt; see the notes after the results.", "structure": {"cell": {"a": 6.365, "c": 4.147}, "sites": [["Ca", "2a", 0, 0, 0], ["Cl", "4f", 0.3026, 0.3026, 0]], "relaxed_in": "r²SCAN+rVV10", "starting_structure": "a calculated one from the Materials Project", "slab": {"atoms": 36, "thickness_A": 20.8, "surface_cell": {"a": 6.36, "b": 7.6, "gamma": 90.0}}}, "values": {"surface_energy_J_per_m2": 0.43, "ionisation_energy_eV": 7.78, "electron_affinity_eV": 1.89, "ionisation_energy_hse06_eV": 8.37, "electron_affinity_hse06_eV": 1.45, "gap_at_face_eV": 5.65, "filled_surface_states_above_valence_top_eV": 0.23, "tensile_surface_stress_averaged_over_directions_N_per_m": 0.4, "outer_atoms_move_out_from_slab_middle_A": {"Cl": -0.08}}, "ground_state": {"method": "r²SCAN+rVV10", "program": "dft", "energy_above_hull_meV_per_atom": 13, "magnetic_order": "none"}, "notes_on_the_results": {"notes": ["The remaining notes are on the crystal's structure and ground state.", "The crystal lies 13 meV per atom above another structure of this formula, one built by analogy in space group Pbca."]}, "run_times": {"this_property": ["The learned potential PET-OMat, first guess at the structure, which DFT may not use (6 atoms): 7 s on 4 vCPUs (AMD EPYC).", "The learned potential PET-OMat, screening and relaxations of candidate slabs, 3 runs (at most 128 atoms): from 30 s (1 face) to 3.3 min (12 faces) on 16 vCPUs (Intel Xeon), summing to 4.5 min.", "r²SCAN+rVV10 relaxation in a fixed cell, 5 runs (cell with vacuum): from 13 s (18 atoms, 8 k-points, 5 steps) to 26 s (36 atoms, 9 k-points, 5 steps) on 16 vCPUs, summing to 87 s.", "r²SCAN+rVV10 relaxation in a fixed cell (12 atoms, 12 k-points, cell with vacuum, 7 steps): 25 s on 4 vCPUs (AMD EPYC).", "r²SCAN+rVV10 single point, 9 runs: from 5 s (6 atoms, 90 k-points) to 34 s (18 atoms, 20 k-points, cell with vacuum) on 4 vCPUs, summing to 2.5 min.", "r²SCAN+rVV10 single point, 3 runs (cell with vacuum): from 9 s (30 atoms, 15 k-points) to 15 s (36 atoms, 12 k-points) on 16 vCPUs (AMD EPYC), summing to 34 s.", "r²SCAN+rVV10 single point with band energies, 3 runs (cell with vacuum): from 20 s (18 atoms, 20 k-points, bands at 26 k-points) to 33 s (36 atoms, 12 k-points, bands at 16 k-points) on 16 vCPUs (AMD EPYC), summing to 76 s.", "r²SCAN+rVV10 single point with band energies, 2 runs (6 atoms, bands at 1 k-point): 4 s (45 k-points) and 4 s (54 k-points) on 4 vCPUs.", "HSE06 single point with band energies (6 atoms, 45 k-points, bands at 4 k-points): 9 s on 16 vCPUs (AMD EPYC).", "HSE06 single point, 3 runs (cell with vacuum): from 11 s (12 atoms, 6 k-points) to 19 s (18 atoms, 6 k-points) on 16 vCPUs (AMD EPYC), summing to 46 s.", "Together these used 2.5 vCPU-hours.", "These runs were for 3 cuts of its faces together."]}}